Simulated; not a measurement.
{"formula": "CaLu2O4", "space_group": "Cmcm", "property": "band gap under pressure", "method": {"name": "r²SCAN, from cells of slightly less and more volume with the shape and atoms relaxed, at 0 K", "program": "dft", "known_error": "In our tests of r²SCAN on nine mostly stiff crystals without moments, the gap's dE/d ln V was on average 1.0 eV from the measured one and its dE/dP 7 meV per GPa, though a soft crystal's error per GPa can be many times that."}, "notes": ["The remaining notes are on the crystal's structure and ground state.", "The gap in r²SCAN is typically 20 to 30% too narrow, by our tests."], "structure": {"cell": {"a": 3.231, "b": 10.742, "c": 10.746}, "sites": [["Ca", "4c", 0, 0.1129, 0.25], ["Lu", "8f", 0, 0.3675, 0.074], ["O", "4a", 0, 0, 0], ["O", "4c", 0, 0.4622, 0.25], ["O", "8f", 0, 0.267, 0.6127]], "relaxed_in": "r²SCAN", "starting_structure": "a guess, made by putting other elements into a known structure and scaling its cell"}, "values": {"gap_slope_with_pressure_meV_per_GPa": -24.3, "gap_slope_with_log_volume_eV": 3.45, "least_direct_gap_slope_with_log_volume_eV": 3.13, "hydrostatic_bulk_modulus_GPa": 142}, "ground_state": {"method": "r²SCAN", "program": "dft", "energy_above_hull_meV_per_atom": 44, "band_gap_eV": 3.48, "magnetic_order": "none"}, "notes_on_the_results": {"notes": ["With 2% less and more volume (steps of 0.02 in ln V), and the shape and atoms relaxed, the pressure changes by +2.98 and −2.71 GPa, which is a bulk modulus of 142 GPa. Each 1% of volume changes a by 0.32%, b by 0.28% and c by 0.40%.", "The r²SCAN gap changes by −70 meV when squeezed and by +68 meV when stretched, so dE/d ln V is 3.45 eV and dE/dP is −24.3 meV per GPa.", "The least direct gap changes by −64 meV when squeezed and by +61 meV when stretched, so its dE/d ln V is 3.13 eV and its dE/dP is −22.0 meV per GPa.", "The remaining notes are on the crystal's structure and ground state.", "Another structure of this formula, a measured one (COD 2002246) in space group Pnma, lies 12 meV per atom below the crystal."]}, "run_times": {"this_property": ["r²SCAN relaxation in a fixed cell, 6 runs (14 atoms, 192 k-points): from 13 s (3 steps) to 18 s (4 steps) on 16 vCPUs (AMD EPYC), summing to 92 s.", "r²SCAN single point with band energies, 3 runs (14 atoms, 80 k-points, bands at 29 k-points): 18 to 20 s each on 4 vCPUs (AMD EPYC), summing to 56 s.", "Together these used 28 vCPU-minutes."]}}